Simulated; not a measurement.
{"formula": "ZnAl10O16", "space_group": "R3m", "property": "point defect", "of": {"defect": "N on O's site", "site": ["O", "9b", 0.1542, 0.8458, 0.2676]}, "method": {"name": "r²SCAN supercell at one k-point, searched from several starting structures in PBEsol, relaxed in VASP, given its energies by single points in our DFT code, corrected for its size, and set against HSE06's band edges", "program": "VASP 6.6.1 for the supercells' structures, with our DFT code for their energies, our DFT code for the band edges and the permittivity, and pydefect 0.10.1 for the correction", "known_error": "Twenty-four acceptors' levels were 0.26 eV from measured ones on average, and mostly too deep; formation energies were 0.5 eV off for Schottky and Frenkel pairs, nearly all in halides, and a like calculation of neutral oxygen vacancies was 0.8 eV off. All those tests but the oxygen vacancies' had VASP's energies for the supercells, and not our DFT code's. The cells weren't relaxed again in our DFT code, which would usually change the energies only slightly. A capture's relaxation and emission peak are more sensitive to that."}, "notes": ["But for a few atoms, the crystal's cell is nearly 2 copies of a smaller one. The smaller cell's bands and phonon branches are folded into this one's zone, so a gap may be direct, or a state or mode lie at Γ, only by that folding.", "The remaining notes are on the crystal's structure and ground state.", "The gap in r²SCAN is typically 20 to 30% too narrow, by our tests."], "caution": "Some of these results are doubtful; see the notes after them.", "values": {"host_band_gap_eV": 6.41, "stable_charges": [0, -1], "further_charges_may_be_stable": true, "transition_levels": [{"charges": "0/-1", "above_valence_band_eV": 2.04, "below_conduction_band_eV": 4.36}], "formation_energy_with_fermi_level_at_valence_band_top_eV": {"0": 2.85, "-1": 4.89}, "formation_energy_with_fermi_level_in_mid_gap_eV": 1.68, "growth_for_these_energies": {"favours_the_defect": "most", "chemical_potentials_from_elements_at_0_K_eV": {"N": -1.03, "O": -3.74}, "in_equilibrium_with": ["the phases into which the crystal would decompose, in its place", "N₂ gas at 1000 K and 1 bar", "elemental Zn", "solid Al₂O₃ from the Materials Project", "solid ZnAl₂O₄ from the Materials Project"]}, "unpaired_electrons": {"0": 1, "-1": 0}, "capture_of_a_carrier": {"charge_before": 0, "captures": "electron", "zero_phonon_line_eV": 4.36, "relaxation_energy_eV": 1.52, "mean_phonon_energy_meV": 77, "huang_rhys_factor": null, "classical_barrier_to_nonradiative_capture_eV": null, "emission_peak_if_radiative_eV": 2.84, "emission_width_at_300_K_eV": 0.85}}, "structure": {"cell": {"a": 5.656, "c": 27.116}, "sites": [["Zn", "3a", 0, 0, 0.0002], ["Al", "3a", 0, 0, 0.1185], ["Al", "3a", 0, 0, 0.3118], ["Al", "3a", 0, 0, 0.5001], ["Al", "3a", 0, 0, 0.6213], ["Al", "9b", 0.1615, 0.8385, 0.8895], ["Al", "9b", 0.1686, 0.8314, 0.3968], ["O", "3a", 0, 0, 0.1874], ["O", "3a", 0, 0, 0.4344], ["O", "3a", 0, 0, 0.6878], ["O", "3a", 0, 0, 0.9273], ["O", "9b", 0.1542, 0.8458, 0.2676], ["O", "9b", 0.165, 0.835, 0.7629], ["O", "9b", 0.166, 0.834, 0.5237], ["O", "9b", 0.1875, 0.8125, 0.0217]], "relaxed_in": "r²SCAN", "starting_structure": "a calculated one from the Materials Project"}, "ground_state": {"method": "r²SCAN", "program": "our DFT code", "energy_above_hull_meV_per_atom": 29, "magnetic_order": "none"}, "notes_on_the_results": {"notes": ["Charges from +1 to −1 were calculated, in a supercell of 81 atoms whose images lie 9.6 Å apart. There, at one mean-value k-point, away from Γ, VASP relaxed ten defect structures with PBEsol, and then, with r²SCAN, the best at each charge that the defect held. A relaxation stops, often at its first step in the second functional, once it is predicted to gain under 4 meV more in the first or 8 meV in the second, and that gain is counted. One that runs out of steps may have up to 50 meV left. The size correction (after Kumagai and Oba) uses a static permittivity of 8.4 to 8.6 by axis. Of three sites it is on the one that is lowest at a charge of −1, by 0.80 and 1.42 eV in PBEsol. Its other charges were started only there, and on another site its levels may differ. Of the eight sites that O has, only three were calculated.", "Aligned by the mean electrostatic potential, HSE06's valence-band top lies 0.93 eV below r²SCAN's, and its conduction-band bottom 0.15 eV above r²SCAN's, whose gap is 5.33 eV with the supercell's settings. Unless it is said below, a deep level stays put while those edges move, so its depth changes by that edge's shift.", "The formation energies and levels are from single points in our DFT code with r²SCAN, at the same k-point, on the structures that VASP relaxed: the perfect cell's and the defect's at charges of +1, 0 and −1. The elements' energies are our DFT code's too, as the chemical potentials are. The structures, the spins, the orbitals that decide which states count and the relaxation that follows a capture are VASP's. So are r²SCAN's own gap and band edges above.", "At a charge of −1, it has 4 Al at 1.82 to 1.92 Å, where O had 4 Al at 1.84 to 2.01 Å. At a charge of 0, with one unpaired electron and 63% of the atoms' spin on one N, it has 4 Al at 1.87 to 2.05 Å, where O had 4 Al at 1.84 to 2.01 Å. At a charge of +1, it has 4 Al at 1.88 to 2.14 Å, where O had 4 Al at 1.84 to 2.01 Å.", "These energies put the crystal 29 meV per atom above its competing phases of other formulas, which is within the functional's error, so it is taken as level with them, which narrows the chemical potentials' range or fixes them.", "At a charge of 0 the defect can capture an electron from the conduction-band bottom, which frees 4.36 eV. The atoms then move, by 1.6 amu^½ Å in mass-weighted distance, and give 1.52 eV to phonons, so the emission peaks at 2.84 eV. Of that relaxation, 0.46 eV is the correction for the cell's size, mostly for the ions' polarisation beyond it. The motion and its forces are only those within the cell. By the forces that set off that motion, the phonons' mean energy is 77 meV. That makes the band 0.81 eV wide at half its height in the cold, and 0.85 eV at 300 K. The classical barrier to capture and the Huang–Rhys factor are too sensitive to the small forces that were left on the initial structure to be given. Any error in HSE06's gap passes into these energies. Stiff modes rule the phonons' mean energy, so a Huang–Rhys factor made from it would be a lower bound. In our tests in GaN, this method's emission peaks were 0.15 to 0.9 eV too low.", "At a charge of +1, but for the move of the valence-band top to HSE06's, holes are bound hardly more deeply than in the perfect crystal, if at all, and may lie on the host. So that charge isn't counted. Whether a charge more positive than 0 is stable isn't known, since that turns on an energy that this method can't give.", "These numbers aren't settled, and are only for information. With the Fermi level at the valence-band top, the formation energy came out at 2.39 eV at a charge of +1. Counted from the valence-band top, the runs put the level (+1/0) at 0.45 eV.", "N₂ and O₂ are taken as no richer than at 1000 K and 1 bar, and all else is at 0 K. With the Fermi level less than 1.52 eV below the conduction-band bottom its energy is below zero, so it would form until it had pushed the Fermi level back.", "Only the nearest neighbours are listed, so longer bonds may be left out. HSE06 often makes so wide a gap too narrow, by a few tenths of an eV or, in the widest, by over 2 eV, so levels may lie further from one edge or both than is given, and one just inside the true gap may be missed. The edges' error also passes into the formation energies of charged states, and of those with a shallow or localised carrier."]}, "run_times": {"this_property": ["Our DFT code, r²SCAN single point, 5 runs: from 10 s (27 atoms, 32 k-points) to 31 s (81 atoms, 1 k-point, spin-polarised) on 4 vCPUs (Intel Xeon), summing to 96 s.", "Our DFT code, HSE06 single point with band energies (27 atoms, 25 k-points, bands at 1 k-point): 41 s on 16 vCPUs (AMD EPYC).", "Our DFT code, r²SCAN single point with band energies (27 atoms, 108 k-points, bands at 4 k-points): 18 s on 4 vCPUs (AMD EPYC).", "Our DFT code, r²SCAN DFPT Γ-point phonons, permittivity and Born charges with their ground state (27 atoms, 32 k-points, further k-points of its own for the field's response): 43 s on 16 vCPUs (AMD EPYC).", "pydefect, finite-size charge corrections, 12 runs: 2 to 3 s each on 4 vCPUs (AMD EPYC), summing to 26 s.", "Its runs, timed or not, include those on the perfect crystal, and any on an element, but not those behind its hull of competing phases."]}}